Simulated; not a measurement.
{"formula": "Tb3Cu3Sb4", "space_group": "I-43d", "property": "doping limits", "method": {"name": "r²SCAN supercells of the charged native defects, at one k-point, corrected for their size, and set against HSE06's band edges", "program": "VASP 6.6.1, with our DFT code for the band edges and the permittivity, and pydefect 0.10.1 for the correction", "known_error": "Where two crystals' limits differed by 0.75 eV or more, the one with the lower value had reached the higher measured carrier density in 26 of 26 p-type pairs, mostly against three oxides, and 36 of 47 n-type ones, and in wide gaps the limits can be too hopeful by 0.7 eV or more."}, "notes": ["A limit is the Fermi level at which the first of these native defects costs nothing, and says nothing of whether a dopant dissolves or is shallow.", "The remaining notes are on the crystal's structure and ground state.", "Tb is calculated as trivalent, with its 4f electrons held in the core, so their moment and levels are left out. Its PAW file is pslibrary's, regenerated with an added f projector that was set by agreement with VASP.", "With spin–orbit coupling a gap in r²SCAN is usually too narrow, so it needn't be nearer the real one than the gap without.", "The ground state's values with spin–orbit coupling are our DFT code's without it, plus the changes that VASP finds in r²SCAN, since our DFT code can't add it with our PAW files that hold 4f electrons in the core."], "caution": "The crystal's structure or ground state is in some doubt; see the notes after the results.", "values": {"host_band_gap_eV": 0.58, "p_type_limit_above_valence_band_eV": -0.68, "n_type_limit_below_conduction_band_eV": -0.09, "growth_for_these_limits": "the best for each doping"}, "structure": {"cell": {"a": 9.564}, "sites": [["Tb", "12a", 0.375, 0, 0.25], ["Cu", "12b", 0.875, 0, 0.25], ["Sb", "16c", 0.0787, 0.0787, 0.0787]], "relaxed_in": "r²SCAN", "starting_structure": "a calculated one from the Materials Project"}, "ground_state": {"method": "r²SCAN", "program": "our DFT code", "energy_above_hull_meV_per_atom": 0, "magnetic_order_without_4f_moments": "none"}, "notes_on_the_results": {"notes": ["The limits are from vacancies of Tb, Cu and Sb; interstitial Tb, Cu and Sb; the antisites Sb on Tb, Sb on Cu, Tb on Sb, Tb on Cu, Cu on Sb and Cu on Tb. Net charges are in brackets, with any spin. With its electrons paired, each is taken at its usual charges, or, if it has none, at growing charges of both signs, up to one that is too great for it, and beyond 4 only as far as its ions' full charges lead. Unpaired electrons are tried where one of those states has a level for them. A listed state needn't be the defect's stable one anywhere in the gap, and at a high charge may include carriers that the host traps beside it. The supercell has 60 atoms, and its images lie 9.6 Å apart. There, at one mean-value k-point, away from Γ, VASP relaxed 95 defect structures with PBEsol, and then, with r²SCAN, each defect's best at each charge that it held. A relaxation stops, often at its first step in the second functional, once it is predicted to gain under 4 meV more in the first or 8 meV in the second, and that gain is counted. One that runs out of steps may have up to 50 meV left. The size correction (after Kumagai and Oba) uses a static permittivity of 27, from our DFT code's perturbation theory with r²SCAN. That functional gives this crystal a direct gap of only 0.46 eV, so the permittivity is a rough one, from a coarse k-mesh that avoids the points of high symmetry.", "Aligned by the mean electrostatic potential, HSE06's valence-band top lies 0.16 eV below r²SCAN's, and its conduction-band bottom 0.01 eV above r²SCAN's, whose gap is 0.41 eV with the supercell's settings. These values leave out spin–orbit coupling, which narrows the ground state's gap by 0.10 eV. The 4f electrons of Tb are held in the core, so any band edge, level or trapping that they would bring is left out. The chemical potentials are bounded by the crystal's competing phases, calculated in our DFT code with r²SCAN at 0 K. Any lower form of its own formula is ignored.", "p-type limit: −0.68 eV, counted from the valence-band top into the gap, and so inside the band. Only with the Fermi level there would Sb on Cu (4+) cost nothing. This is in the growth that favours p-type doping most, with chemical potentials, counted from the elements at 0 K, of −2.70 eV for Tb, 0.00 eV for Cu and −0.12 eV for Sb, in equilibrium with elemental Cu and solid TbSb from the Materials Project.", "In that growth, with the Fermi level at the valence-band top, the formation energies, in the order in which the donors would pin it, are 2.72 eV for Sb on Cu (4+), 2.49 eV for Sb on Cu (3+, spin 1/2), 2.82 eV for the Sb vacancy (3+), 0.95 eV for interstitial Cu (+), 2.04 eV for Cu on Sb (2+), 3.31 eV for interstitial Sb (3+), 4.66 eV for interstitial Tb (4+, spin 1/2), 2.45 eV for Sb on Cu (2+), 5.13 eV for Tb on Sb (4+), 2.60 eV for the Sb vacancy (2+, spin 1/2), 3.12 eV for interstitial Sb (2+, spin 1/2), 4.85 eV for Tb on Sb (3+, spin 1/2), 4.91 eV for interstitial Tb (3+, spin 1), 2.26 eV for Cu on Sb (+, spin 1/2), 4.61 eV for Tb on Sb (2+, spin 1), 2.54 eV for the Sb vacancy (+), 5.09 eV for Tb on Cu (2+), 5.34 eV for interstitial Tb (2+, spin 3/2), 2.85 eV for Sb on Cu (+, spin 1/2), 3.13 eV for interstitial Sb (+), 4.80 eV for Tb on Sb (+, spin 1/2), 5.59 eV for Tb on Cu (+, spin 1/2) and 6.03 eV for interstitial Tb (+, spin 1). Where a defect costs more at a greater charge, by these energies it never takes that charge with the Fermi level in the gap. Sb on Cu (4+) has 4 Sb at 2.94 Å and 4 Tb at 3.11 to 3.18 Å, where Cu had 4 Sb at 2.65 Å and 4 Tb at 2.93 Å.", "n-type limit: −0.09 eV, counted from the conduction-band bottom into the gap, and so inside the band. Only with the Fermi level there would the Cu vacancy (−) cost nothing. By HSE06's edges that is too near the edge to tell whether n-type doping is hindered. This is in the growth that favours n-type doping most, with chemical potentials, counted from the elements at 0 K, of −2.79 eV for Tb, 0.00 eV for Cu and −0.05 eV for Sb, in equilibrium with elemental Cu and solid TbCuSb₂ from the Materials Project.", "In that growth, with the Fermi level at the conduction-band bottom, the formation energies, in the order in which the acceptors would pin it, are 0.09 eV for the Cu vacancy (−), 0.70 eV for the Tb vacancy (3−), 1.38 eV for Cu on Tb (2−), 1.79 eV for Sb on Tb (2−), 2.42 eV for Cu on Sb (2−), 1.29 eV for Sb on Tb (−, spin 1/2), 4.25 eV for the Sb vacancy (3−), 3.70 eV for the Sb vacancy (2−, spin 1/2), 2.32 eV for Cu on Sb (−, spin 1/2), 6.07 eV for Tb on Sb (2−), 3.31 eV for the Sb vacancy (−), 4.33 eV for interstitial Sb (−) and 5.50 eV for Tb on Sb (−, spin 1/2). Where a defect costs more at a greater charge, by these energies it never takes that charge with the Fermi level in the gap. Around the Cu vacancy (−), its 4 nearest Sb (at first 2.65 Å away) move by under 0.05 Å on average, and its 4 nearest Tb (at first 2.93 Å away) move about 0.15 Å inwards.", "Sb on Tb (2+), Sb on Tb (+), Tb on Sb (6+), Tb on Sb (5+), Cu on Sb (4+) and Cu on Sb (3+) are left out, since each doesn't hold that charge here, and takes electrons from the valence band or from distant atoms. Interstitial Sb (3−), interstitial Sb (2−), Sb on Tb (4−), Sb on Tb (3−), Tb on Sb (4−), Tb on Sb (3−), Cu on Sb (4−) and Cu on Sb (3−) are left out, since each doesn't hold that charge here, and gives electrons to the conduction band or to distant atoms. Whether a defect holds a charge was tested only in PBEsol or r²SCAN, so a state that is left out might be held with the Fermi level between r²SCAN's band edge and HSE06's. The p-type limit lies beyond r²SCAN's own band edge, so such a state could pin the Fermi level sooner. A hole or an electron in a wide orbital that is made of a band's own states is taken to move with that band's edge from r²SCAN to HSE06. The formation energies above include that change, which is 0.32 eV for the Sb vacancy (3+), 0.16 eV for the Sb vacancy (2+, spin 1/2), 0.32 eV for interstitial Sb (3+), 0.16 eV for interstitial Sb (2+, spin 1/2), 0.03 eV for interstitial Tb (+, spin 1), 0.32 eV for Sb on Cu (4+), 0.16 eV for Sb on Cu (3+, spin 1/2), 0.16 eV for Tb on Sb (2+, spin 1), 0.64 eV for Tb on Sb (4+), 0.48 eV for Tb on Sb (3+, spin 1/2), 0.16 eV for Tb on Sb (+, spin 1/2), 0.32 eV for Cu on Sb (2+), 0.32 eV for Cu on Sb (+, spin 1/2), 0.04 eV for the Sb vacancy (3−), 0.02 eV for the Sb vacancy (−), 0.02 eV for the Sb vacancy (2−, spin 1/2), 0.02 eV for interstitial Sb (−), 0.02 eV for Sb on Tb (2−), 0.01 eV for Sb on Tb (−, spin 1/2) and 0.02 eV for Tb on Sb (2−).", "The remaining notes are on the crystal's structure and ground state.", "The ground state's band edges weren't searched for again with spin–orbit coupling, so its gap with that may be too wide.", "Without spin–orbit coupling, a narrow gap in r²SCAN of a compound of Sb, Te, Hg or Tl can be too wide as well as too narrow."]}, "run_times": {"this_property": ["Our DFT code, r²SCAN single point (20 atoms, 3×3×3 k-mesh): 27 s on 4 vCPUs (Intel Xeon).", "Our DFT code, HSE06 single point with band energies (20 atoms, 32 k-points, bands at 1 k-point): 5.8 min on 16 vCPUs (Intel Xeon).", "Our DFT code, r²SCAN single point with band energies (20 atoms, 4×4×4 k-mesh, bands at 4 k-points): 62 s on 4 vCPUs (Intel Xeon).", "Our DFT code, r²SCAN DFPT permittivity and Born charges with their ground state (20 atoms, 3×3×3 k-mesh): 4.4 min on 16 vCPUs (AMD EPYC).", "Our DFT code, r²SCAN DFPT Γ-point phonons with their ground state (20 atoms, 3×3×3 k-mesh): 13 min on 16 vCPUs (AMD EPYC).", "pydefect, finite-size charge corrections, 140 runs: 1 to 4 s each on 4 vCPUs, summing to 5.2 min.", "Its runs, timed or not, include those on the perfect crystal, and any on an element, but not those behind its hull of competing phases."]}}